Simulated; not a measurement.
{"formula": "BiU2O2", "space_group": "I4/mmm", "property": "electric field gradients and quadrupole couplings", "method": {"name": "r²SCAN", "program": "dft", "known_error": "In our tests on 74 crystals, none a known magnet or with a U, 83 quadrupole couplings lay typically 10% from the measured ones, but small ones can be far off, and in four salts with nearly degenerate d orbitals Fe's Mössbauer splittings were mostly 1.6 to 3 times too large."}, "notes": ["The gradients are for atoms at rest. Vzz is the tensor's principal value of largest size. A coupling is the size of eQVzz/h, for the isotope's tabulated quadrupole moment Q (Stone, IAEA, INDC(NDS)-0833, 2021, and for Bi arXiv:2503.19488). The gradients are calculated with harder PAW data than usual, which can change the gradients at elements other than Bi by about a tenth.", "Spin–orbit coupling is left out, which can move the gradients at and beside Bi and U. In our tests it moved some heavy elements' by next to nothing, and Bi's in Bi₂Se₃ by over half.", "The gradients are those of the magnetic state, whose order, uneven filling of the orbitals or slight distortion can give a site a gradient or an asymmetry that the structure's symmetry forbids. Where it makes a site's atoms differ, the largest is given. An NQR line leaves out the hyperfine field of that order, which would split it.", "The remaining notes are on the crystal's structure and ground state.", "A partly filled 5f shell has several states in r²SCAN, and a calculation can end in one that is up to 0.1 eV per atom above the lowest, with another gap and another ranking of the magnetic orders. In our tests, r²SCAN's volumes for metals with moments on uranium ran from 4% too small to 7% too large.", "Spin–orbit coupling, which is left out, splits the 5f bands of uranium, and DFT can miss strong correlation in them, so the real states at the Fermi level may be quite different.", "Without a U, r²SCAN can turn an insulating oxide or halide with moments into a metal.", "r²SCAN can give a metal moments that are too large, or that the real one lacks, and can choose the wrong order."], "caution": "Some of these results are doubtful; see the notes after them.", "values": {"sites": {"Bi": {"Vzz_1e21_V_per_m2": -7.13, "asymmetry": 0.07, "Vzz_axis": "along c", "isotope": "209Bi", "quadrupole_coupling_size_MHz": 72.8, "highest_NQR_line_MHz": 12.1}, "U": {"Vzz_1e21_V_per_m2": null}, "O": {"Vzz_1e21_V_per_m2": 0.28, "asymmetry": 0.83, "isotope": "17O", "quadrupole_coupling_size_MHz": 0.174, "highest_NQR_line_MHz": 0.047}}}, "structure": {"cell": {"a": 3.993, "c": 12.815}, "sites": [["Bi", "2a", 0, 0, 0], ["U", "4e", 0, 0, 0.3459], ["O", "4d", 0, 0.5, 0.25]], "relaxed_in": "r²SCAN", "starting_structure": "a guess, made by putting other elements into another crystal's structure, and relaxing or resizing it with learned potentials"}, "ground_state": {"method": "r²SCAN", "program": "dft", "energy_above_hull_meV_per_atom": null, "magnetic_order": "ferromagnetic"}, "notes_on_the_results": {"notes": ["In 10²¹ V/m², Vzz comes out as +16.8 (asymmetry 0.03) at U. That isn't given as a value, since the f shell may be partly filled, and this calculation can't be relied on for which of its orbitals are filled.", "By Löwdin's projections, Bi's p orbital along the axis of Vzz holds 1.24 electrons, and the two across it 1.21 each on average. These counts move charge from anions to cations, so they compare only between sites with like neighbours, and to about 0.03 electron. In our tests an imbalance of under 0.2 electron followed the gradient poorly.", "At O, a coarser mesh of k-points may change the gradient by up to a quarter, or by 0.04 × 10²¹ V/m² where it is small.", "Where the asymmetry is near 1, Vzz's sign and axis say little.", "The remaining notes are on the crystal's structure and ground state.", "The ground state's moments on uranium are the spins alone, without the orbital moments that spin–orbit coupling brings. The real moments on uranium, and their order, may be quite different, and in many such metals they vanish.", "An order of the f orbitals strains the crystal by up to 0.4% and shifts atoms by up to 0.02 Å, which is averaged out in the structure that is given.", "The f electrons can settle in several states here, and a plain start needn't reach the lowest. So after a first relaxation and search of the magnetic orders, the DFT code searched for it, on coarse settings and with no symmetry imposed. The r²SCAN structure and order were then found again, starting from that search's orbitals, which may have less symmetry than the structure that is given. A lower state may still exist, as in a larger cell. The crystal isn't compared with competing phases, since their orbitals weren't searched in that way. The ground state wasn't run with spin–orbit coupling, since such a run can't be started from chosen orbitals here."]}, "run_times": {"this_property": ["r²SCAN single point with electric field gradients (5 atoms, 4,420 k-points, spin-polarised, 800 eV cutoff): 14 min on 32 vCPUs (Intel Xeon).", "r²SCAN single point with electric field gradients (5 atoms, 2,106 k-points, spin-polarised, 800 eV cutoff): 48 min on 16 vCPUs (Intel Xeon).", "r²SCAN single point (5 atoms, 924 k-points, spin-polarised): 18 min on 4 vCPUs (Intel Xeon).", "Together these used 21 vCPU-hours."]}}